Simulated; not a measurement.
{"formula": "Mg2GeS4", "space_group": "I-42m", "property": "relaxed structure and formation energy", "method": {"name": "r²SCAN", "program": "dft", "known_error": "On compounds other than oxides and halides in our tests, it missed measured formation enthalpies by 0.06 eV per atom and volumes by 1.6% on average. Its competing phases and elements may have used any of our builds. Put on one zero, their energies agreed within 0.13 meV per atom in nine of ten, but about one magnetic run in fifty ended in another state."}, "notes": ["A learned potential took the relaxation's first steps, and DFT finished it. No distortion of lower symmetry was looked for, except any that an order of spins or orbitals brings, so the crystal may be unstable against one.", "The hull is built from a list of measured and predicted phases of these elements, in the same method. Most of those were relaxed by a learned potential and then loosely by DFT, which in a few left the potential's cell as it was.", "The formation energy is relative to hcp Mg, diamond Ge and orthorhombic S₈.", "The gap in r²SCAN is typically 20 to 30% too narrow, by our tests."], "structure": {"cell": {"a": 5.933, "c": 9.574}, "sites": [["Mg", "4d", 0, 0.5, 0.25], ["Ge", "2a", 0, 0, 0], ["S", "8i", 0.2275, 0.2275, 0.1175]], "relaxed_in": "r²SCAN", "before_relaxation": {"source": "a calculated one from the Alexandria database", "space_group": "I-42m", "cell": {"a": 5.95, "c": 9.725}, "sites": [["Mg", "4d", 0, 0.5, 0.25], ["Ge", "2a", 0, 0, 0], ["S", "8i", 0.2287, 0.2287, 0.1172]]}}, "values": {"formation_energy_eV_per_atom": -1.11, "energy_above_hull_meV_per_atom": 58, "cohesive_energy_eV_per_atom": 3.84, "band_gap_eV": 3.28, "gap_is_direct": false, "least_direct_gap_eV": 3.6, "density_g_per_cm3": 2.46, "volume_Å3_per_atom": 24.07, "magnetic_order": "none", "dimensions_of_bonding": 3, "is_polar": false, "nearest_neighbours_Å": {"Ge–S": 2.22, "Mg–S": 2.46}, "neighbours": {"Mg": "4 S at 2.46 Å [MgS₄ tetrahedron, angles 105 to 118°]", "Ge": "4 S at 2.22 Å [GeS₄ tetrahedron, angles 105 to 119°]", "S": "1 Ge at 2.22 Å and 2 Mg at 2.46 Å"}, "shortest_distances_of_other_pairs_Å": {"Mg–Ge": 3.81}, "lowest_mixture_of_other_formulas": [{"formula": "MgS", "space_group": "Fm-3m", "share_of_atoms": 0.571, "formation_energy_eV_per_atom": -1.677, "structure_is_from": "the Materials Project"}, {"formula": "GeS2", "space_group": "P2_1/c", "share_of_atoms": 0.429, "formation_energy_eV_per_atom": -0.402, "structure_is_from": "the Materials Project"}], "energy_above_that_mixture_meV_per_atom": 20}, "notes_on_the_results": {"notes": ["Through its 4 S, Mg shares corners with 4 Mg (Mg–S–Mg 117°) and 4 Ge. Through its 4 S, Ge shares corners with 8 Mg.", "The crystal lies 58 meV per atom above another structure of this formula, one from the Materials Project in space group Pnma. That structure has a formation energy of −1.168 eV per atom and 20.7 Å³ per atom, and is listed with 28 atoms in its primitive cell. On its own mesh of k-points, that structure's gap is 2.8 eV in r²SCAN. The Materials Project or the COD lists a sample in that space group.", "The relaxed crystal is itself among the listed phases, one built by analogy.", "No moments survive from a start with parallel spins.", "The band gap is indirect, from a point near k = (0.55, 0, 0) to the zone-boundary point k = (0, 0, 1). The least direct gap lies at the zone-boundary point k = (0, 0, 1). Here k is in the reciprocal axes of the conventional cell."]}, "run_times": {"relaxation_and_ground_state": ["The learned potential PET-MAD, first guess at the structure, which DFT may not use (7 atoms): 16 s on 4 vCPUs (AMD EPYC).", "r²SCAN single point, 2 runs (7 atoms): 8 s (75 k-points, spin-polarised) and 8 s (245 k-points) on 4 vCPUs (AMD EPYC).", "r²SCAN relaxation (7 atoms, 75 k-points, 6 steps): 10 s on 4 vCPUs (AMD EPYC).", "r²SCAN single point with band energies, 3 runs (7 atoms, 75 k-points): from 6 s (bands at 6 k-points) to 11 s (bands at 61 k-points) on 4 vCPUs, summing to 24 s.", "Together these used 4.4 vCPU-minutes."]}}